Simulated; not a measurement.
{"formula": "Tb2Ti2O5S2", "space_group": "I4/mmm", "property": "point defect", "of": {"defect": "F on S's site"}, "method": {"name": "HSE06 supercell at one k-point, with the atoms held where r²SCAN left them after a search in PBEsol, and corrected for its size", "program": "VASP 6.6.1, with our DFT code for the band gap and the permittivities, and pydefect 0.10.1 for the correction"}, "notes": ["Charges from +1 to −1 were calculated, in a supercell of 99 atoms whose images lie 11.3 Å apart. There, at one mean-value k-point, away from Γ, VASP relaxed ten defect structures with PBEsol, and then, with r²SCAN, the best at each charge that the defect held. A relaxation stops, often at its first step in the second functional, once it is predicted to gain under 4 meV more in the first or 8 meV in the second, and that gain is counted. One that runs out of steps may have up to 50 meV left. The size correction (after Kumagai and Oba) uses a static permittivity of 24 to 42 by axis.", "Only the nearest neighbours are listed, so longer bonds may be left out.", "The remaining notes are on the crystal's structure and ground state.", "Tb is calculated as trivalent, with its 4f electrons held in the core, so their moment and levels are left out. Its PAW file is pslibrary's, regenerated with an added f projector that was set by agreement with VASP.", "Tb's filled 4f level can really lie above the anions' bands, and narrow the gap greatly."], "caution": "Some of these results are doubtful; see the notes after them.", "structure": {"cell": {"a": 3.778, "c": 22.951}, "sites": [["Tb", "4e", 0, 0, 0.3339], ["Ti", "4e", 0, 0, 0.0783], ["O", "2a", 0, 0, 0], ["O", "8g", 0, 0.5, 0.099], ["S", "4e", 0, 0, 0.2046]], "relaxed_in": "r²SCAN", "starting_structure": "a measured one from the Crystallography Open Database"}, "values": {"host_band_gap_eV": 1.89, "stable_charges": [1, 0], "transition_levels": [{"charges": "+1/0", "above_valence_band_eV": null, "below_conduction_band_eV": null}]}, "ground_state": {"method": "r²SCAN", "program": "our DFT code", "energy_above_hull_meV_per_atom": 0, "magnetic_order_without_4f_moments": "none"}, "notes_on_the_results": {"notes": ["VASP then ran HSE06 on two of the defect's structures and on the perfect cell, with the atoms held. Those are the states that were stable in r²SCAN or might become so, and the hybrid hasn't tested any other charge. The valence-band top is the perfect cell's highest level, moved by r²SCAN's step from its k-point to the true top, and the gap of 1.9 eV is HSE06's by our DFT code. The 4f electrons of Tb are held in the core, so any band edge, level or trapping that they would bring is left out.", "A carrier is widely spread in the hybrid. In so small a cell its exchange with itself and the size correction then make its level too deep, so that isn't settled.", "As the Fermi level rises through the gap, the defect's charge goes from +1 to 0. (+1/0) isn't settled, and came out 1.82 eV above the valence-band top and 0.08 eV below the conduction-band bottom. No negative state was found to be stable in the gap.", "Counting from the valence-band top, the study from r²SCAN's energies, in the same gap, has (+1/0) shallow, under 0.01 eV from the conduction-band bottom by a hydrogen-like model.", "At a charge of +1, it has 1 Ti at 2.48 Å, 4 Tb at 2.66 to 2.74 Å, 4 O at 2.68 to 2.71 Å and 4 S at 3.54 to 3.58 Å, where S had 5 Tb at 2.81 to 2.97 Å, 1 Ti at 2.90 Å, 4 O at 3.07 Å and 4 S at 3.39 Å (of which 1 Tb is now 3.52 Å away), and lies 0.4 Å off the site. At a charge of 0, with one unpaired electron, it has 1 Ti at 2.46 Å, 4 Tb at 2.62 to 2.79 Å, 4 O at 2.65 to 2.71 Å and 2 S at 3.55 to 3.58 Å, where S had 5 Tb at 2.81 to 2.97 Å, 1 Ti at 2.90 Å, 4 O at 3.07 Å and 4 S at 3.39 Å (of which 1 Tb is now 3.56 Å away and 2 S are now 3.61 to 3.64 Å away), and lies 0.5 Å off the site.", "At a charge of 0 a carrier has a wide orbital, which in so small a cell gains up to 0.09 eV too much by exchange with itself, so it may be bound that much less.", "At a charge of −1 the extra electrons spread widely from each of the search's usual starting structures that settled in PBEsol, whose conduction band lies too low. So four distorted starting structures were relaxed again at a k-point where that band lies 0.49 eV higher. None gave a settled structure with those electrons localised in the gap. A DX centre isn't ruled out.", "The remaining notes are on the crystal's structure and ground state.", "At its size, the gap in r²SCAN is typically 20 to 40% too narrow, by our tests, and can be under half the real one."], "on_the_method": {"known_error": "Twenty donors' levels were 0.13 eV from measured ones on average, but the eight deeper than 0.1 eV were 0.3 off and the worst 1.2."}}, "run_times": {"this_property": ["Our DFT code, r²SCAN single point (11 atoms, 72 k-points): 11 s on 4 vCPUs (AMD EPYC).", "Our DFT code, HSE06 single point with band energies (11 atoms, 147 k-points, bands at 1 k-point): 84 s on 16 vCPUs (AMD EPYC).", "Our DFT code, r²SCAN single point with band energies (11 atoms, 144 k-points, bands at 4 k-points): 11 s on 4 vCPUs (AMD EPYC).", "Our DFT code, r²SCAN DFPT Γ-point phonons, permittivity and Born charges with their ground state (11 atoms, 128 k-points, 512-point k-mesh for the field's response in a reduced basis, 1,536-point k-mesh for the sum of the electric susceptibility): 8.1 min on 16 vCPUs (AMD EPYC).", "pydefect, finite-size charge corrections, 11 runs: 2 to 3 s each on 4 vCPUs (AMD EPYC), summing to 28 s.", "Its runs, timed or not, include those on the perfect crystal, and the semilocal search for the defect's structures."]}}